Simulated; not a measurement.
{"material": "amorphous As₂₉Ge₂₂Sb₁₀Te₃₉", "family": "selector and phase-change alloys", "design": {"base": "Te", "second": "Sb", "second_percent": 10, "third": "Ge", "third_percent": 22, "fourth": "As", "fourth_percent": 29}, "nominal_atomic_percent": {"As": 29.0, "Ge": 22.0, "Sb": 10.0, "Te": 39.0}, "method": "One cell of this glass, which learned potentials quenched from the melt and DFT then relaxed. One cell's values scatter about the glass's. The melts were cooled under a load, which was chosen to bring six trial glasses near their measured densities. So fast a quench leaves more disorder than a real glass has, and the composition may really crystallise or unmix. VASP then calculated the cells in r²SCAN+rVV10 at one k-point, without spin. A cell counts as relaxed if no force is over 0.15 eV/Å. A learned potential proposes how the ions follow a strain or a field, and directions in which it slides are pinned. That can leave one cell's modulus a fifth too high. The moduli are Voigt's averages, an upper bound. Neighbours are counted within 0.4 Å of the sum of their covalent radii but not across four-membered rings, and their means are over the atoms. The mean bond length averages each kind of bond's median. The formation energy is from the elements' crystals and molecules, whose runs had their own cutoff and k-meshes, with no correction. The electrons' responses are plain r²SCAN's. The spectrum is of independent electrons on a finer mesh, with the empty bands raised by HSE06's shift. Tauc's line is fitted where α is 100,000 to 400,000 per cm. The index is at 1550 nm, from that spectrum alone. The index leaves out the defects' absorption, below the Tauc gap or under 0.25 eV in r²SCAN. A nearly gapless cell's index can be a fifth from the others'.", "check_against_measurements": {"summary": "Against measurements on chalcogenide films and glasses, this method's mean error, and its root-mean-square error in a change, were: density 3% low and 4% (32 cases, and 1 with no value); Young's modulus 14% low and 20% (32 cases); index 7% high and 11% (18 cases); dielectric constant κ 4% high and 24% (8 cases, and 2 with no value); Tauc gap 22% low and 29% (27 cases). Over amorphous materials of all sorts, they were 1% high and 2% for 50 bond lengths, and 1% high and 13% for 53 coordination numbers. Between like materials the Tauc gap did no better than predicting no change. There were too few cases to judge dielectric constant κ. No formation energy or thermal conductivity was compared.", "properties": {"density": {"bar": "met", "least_change_taken_as_resolved": "10%"}, "Young's modulus": {"bar": "missed, with an error in a change of 20%, against a bar of 13% and 44% for predicting no change", "least_change_taken_as_resolved": "22%"}, "refractive index": {"bar": "missed, with an error in a change of 11%, against a bar of 3.5% and 22% for predicting no change", "least_change_taken_as_resolved": "13%"}, "mean bond length": {"bar": "missed, with an error in a change of 2.7% among films, against a bar of 2% and 22% for predicting no change", "least_change_taken_as_resolved": "4%"}, "mean coordination number": {"bar": "missed, with an error in a change of 13% (15% among films), against a bar of 10% and 69% for predicting no change", "least_change_taken_as_resolved": "17%"}}, "failed": {"Tauc gap, between like materials": "an error in a change of 29%, against a bar of 9% and 24% for predicting no change"}}, "atoms_in_the_cell": {"As": 30, "Ge": 23, "Sb": 10, "Te": 40}, "density_g_per_cm3": 5.375, "youngs_modulus_gpa": 25.608, "mean_coordination": 2.874, "mean_bond_length_angstrom": 2.639, "formation_energy_ev_per_atom": 0.065, "static_dielectric_constant": 23.896, "refractive_index": 4.503, "tauc_gap_ev": 0.618, "bulk_modulus_gpa": 19.556, "shear_modulus_gpa": 9.989, "electronic_dielectric_constant": 15.71, "hse06_gap_between_levels_at_gamma_ev": 0.735, "failures": [], "structure_from_the_learned_potential": {"cubic_cell_side_angstrom": 14.576, "positions_angstrom": {"As": [[9.459, 1.168, 14.274], [8.697, 14.14, 5.246], [3.721, 11.95, 11.014], [11.824, 0.446, 0.025], [6.577, 14.301, 12.003], [11.554, 3.543, 1.566], [12.407, 12.15, 9.373], [0.056, 12.747, 6.145], [8.689, 9.647, 13.711], [10.908, 13.131, 5.999], [8.642, 12.965, 9.028], [13.37, 4.826, 2.629], [14.019, 0.112, 7.605], [14.455, 13.499, 9.728], [7.037, 4.67, 10.6], [13.409, 0.695, 11.094], [13.574, 8.134, 4.463], [11.161, 10.7, 6.485], [13.4, 10.993, 7.462], [9.212, 11.161, 1.116], [8.851, 13.752, 12.902], [1.01, 7.805, 7.988], [12.337, 13.612, 12.623], [6.193, 1.964, 8.801], [9.568, 10.89, 11.725], [6.256, 11.939, 11.201], [1.463, 1.561, 7.575], [7.251, 13.081, 6.995], [7.558, 12.555, 0.009], [6.367, 10.751, 13.434]], "Ge": [[11.926, 6.543, 3.568], [10.025, 5.2, 0.634], [12.131, 10.694, 11.7], [12.818, 7.28, 13.774], [13.444, 7.289, 6.817], [6.679, 14.101, 1.736], [2.908, 0.174, 0.58], [6.629, 10.564, 6.83], [1.261, 1.754, 5.138], [0.969, 5.42, 8.63], [6.293, 5.24, 14.224], [5.462, 0.344, 7.124], [8.055, 6.678, 3.426], [0.314, 10.913, 14.564], [12.345, 3.596, 8.357], [7.739, 0.476, 9.979], [11.669, 1.388, 9.475], [3.636, 10.761, 1.675], [4.823, 7.975, 3.899], [7.46, 10.432, 2.767], [5.159, 5.841, 9.549], [10.877, 13.851, 8.383], [0.809, 14.257, 2.011]], "Sb": [[2.99, 13.887, 7.542], [0.334, 9.192, 10.15], [3.169, 4.891, 12.536], [2.594, 5.766, 5.43], [7.507, 3.264, 6.807], [12.697, 2.851, 13.821], [6.22, 9.498, 9.379], [7.526, 6.809, 12.278], [12.98, 13.529, 4.118], [10.828, 7.259, 7.592]], "Te": [[2.568, 3.524, 3.765], [4.385, 10.002, 5.561], [12.542, 9.882, 0.011], [9.612, 1.95, 11.03], [9.061, 0.396, 2.234], [9.791, 1.686, 6.376], [14.424, 4.862, 6.23], [10.015, 5.407, 12.651], [6.184, 8.419, 1.651], [2.112, 1.747, 13.108], [12.039, 10.227, 4.055], [0.697, 7.396, 12.43], [7.771, 4.363, 1.697], [12.251, 8.28, 10.336], [8.399, 9.536, 5.065], [6.305, 7.209, 7.688], [3.302, 4.143, 8.787], [0.011, 6.551, 1.098], [5.664, 3.31, 12.401], [13.987, 4.384, 10.406], [3.871, 5.539, 0.607], [10.433, 7.595, 1.666], [10.106, 4.92, 9.033], [5.132, 1.493, 1.164], [9.003, 8.931, 10.096], [2.54, 14.285, 4.205], [0.294, 13.2, 13.332], [5.926, 1.721, 4.987], [13.268, 1.731, 4.536], [10.187, 5.525, 5.219], [1.077, 11.475, 2.432], [2.287, 7.808, 3.459], [3.455, 10.708, 8.723], [3.557, 14.503, 10.292], [2.302, 9.479, 13.642], [5.705, 5.659, 4.634], [0.591, 2.72, 0.64], [3.81, 12.49, 14.2], [5.684, 12.367, 3.432], [4.333, 7.412, 11.45]]}}, "structure_relaxed_by_dft": {"cubic_cell_side_angstrom": 14.68, "positions_angstrom": {"As": [[9.502, 1.221, 14.391], [8.878, 14.021, 5.328], [3.614, 12.199, 11.261], [11.933, 0.601, 14.562], [6.511, 14.54, 12.213], [11.65, 3.663, 1.462], [12.613, 12.21, 9.404], [0.11, 12.899, 6.096], [8.46, 9.81, 13.946], [11.095, 13.385, 6.134], [8.613, 13.033, 9.23], [13.477, 4.863, 2.579], [14.203, 0.202, 7.529], [14.587, 13.654, 9.703], [7.059, 4.965, 10.707], [13.461, 0.635, 11.17], [13.611, 8.223, 4.527], [11.27, 10.923, 6.475], [13.552, 11.141, 7.39], [9.26, 11.343, 1.143], [8.792, 13.912, 13.06], [0.899, 7.761, 8.078], [12.399, 13.655, 12.718], [6.304, 1.96, 8.888], [9.501, 10.845, 11.915], [6.152, 12.146, 11.512], [1.618, 1.562, 7.383], [7.351, 13.21, 7.133], [7.564, 12.804, 0.171], [6.191, 11.073, 13.78]], "Ge": [[12.04, 6.595, 3.533], [10.099, 5.389, 0.639], [12.112, 10.653, 11.824], [13.073, 6.979, 13.756], [13.461, 7.247, 6.841], [6.922, 14.419, 1.959], [3.072, 0.74, 1.366], [6.681, 10.69, 6.977], [1.464, 1.639, 4.891], [0.88, 5.355, 8.646], [6.349, 5.357, 14.402], [5.56, 0.373, 7.198], [8.093, 6.842, 3.387], [0.436, 10.796, 14.482], [12.328, 3.236, 8.121], [7.76, 0.479, 10.167], [11.64, 1.256, 9.576], [3.591, 10.896, 1.397], [4.879, 8.181, 4.145], [7.55, 10.627, 2.86], [5.072, 6.056, 9.719], [10.882, 13.784, 8.553], [0.711, 13.664, 2.136]], "Sb": [[3.131, 13.976, 7.548], [0.339, 8.904, 10.437], [3.234, 4.851, 12.66], [2.761, 5.543, 5.41], [7.675, 3.229, 6.892], [12.745, 3.045, 13.776], [5.968, 9.638, 9.61], [7.528, 7.044, 12.447], [13.315, 13.54, 3.915], [10.79, 7.084, 7.468]], "Te": [[2.558, 3.551, 3.471], [4.407, 10.298, 5.665], [12.761, 9.679, 14.398], [9.649, 1.996, 11.147], [9.399, 0.421, 2.268], [9.894, 1.66, 6.144], [14.588, 4.89, 6.165], [9.931, 5.46, 12.752], [6.181, 8.569, 1.826], [2.069, 2.204, 12.923], [12.062, 10.306, 4.062], [0.657, 6.752, 12.256], [7.872, 4.51, 1.786], [12.268, 8.318, 10.377], [8.421, 9.669, 5.163], [6.195, 7.442, 7.836], [3.293, 4.239, 8.986], [0.156, 6.466, 1.045], [5.866, 3.401, 12.506], [14.005, 3.917, 10.125], [3.924, 5.554, 0.671], [10.522, 7.762, 1.701], [10.235, 4.805, 8.995], [5.585, 1.743, 1.122], [8.811, 8.873, 10.291], [2.812, 14.236, 3.92], [0.278, 13.243, 13.501], [5.906, 1.823, 5.081], [13.606, 1.633, 4.207], [10.304, 5.421, 5.129], [0.971, 10.996, 2.392], [2.374, 7.707, 3.63], [3.33, 10.987, 8.929], [3.437, 14.674, 10.296], [2.561, 9.385, 14.038], [5.866, 5.834, 4.821], [0.471, 2.364, 0.442], [3.585, 13.193, 14.632], [5.913, 12.612, 3.573], [4.26, 7.802, 11.442]]}}, "run_times": ["melt and quench on a learned NEP in LAMMPS, and an anneal on PET-MAD-S 1.6, 6 runs (97 to 103 atoms): 1,087 to 2,005 s each on 4 vCPUs (AMD EPYC).", "r²SCAN+rVV10 relaxation in VASP, 6 runs (97 to 103 atoms): 511 to 1,121 s each on 16 vCPUs (AMD EPYC).", "r²SCAN response to a field in VASP, 3 runs (97 to 103 atoms): 1,778 to 3,628 s each on 16 vCPUs (AMD EPYC, Intel Xeon).", "r²SCAN+rVV10 force constants in VASP, 3 runs (97 to 103 atoms): 539 to 649 s each on 16 vCPUs (AMD EPYC, Intel Xeon).", "r²SCAN+rVV10 elastic constants in VASP, 6 runs (97 to 103 atoms): 588 to 1,578 s each on 16 vCPUs (AMD EPYC, Intel Xeon).", "HSE06 levels in VASP, 4 runs (97 to 103 atoms): 175 to 277 s each on 16 vCPUs (AMD EPYC).", "r²SCAN optical spectrum in VASP, 4 runs (97 to 103 atoms): 337 to 862 s each on 16 vCPUs (AMD EPYC, Intel Xeon).", "r²SCAN response to a field in VASP, with no result: 7,732 s on 16 vCPUs (AMD EPYC)."]}